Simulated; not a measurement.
{"formula": "Fe(SO4)2", "space_group": "R3", "property": "magnetic ordering temperature, exchange couplings and magnons", "method": {"name": "r²SCAN+U (U = 2.5 eV on Fe) fit to collinear orders' energies, with a classical Monte Carlo", "program": "The DFT code and UppASD 6.0.2", "known_error": "On oxides and fluorides with a U it was mostly too low, and came within a quarter of the measured ordering temperature for 7 of 9 in our first test but only 1 of 11 in a second, where it gave 0.1 to 2 times the measured one, and it was far too high for a ferromagnetic iodide."}, "notes": ["These values belong to the calculated collinear order, which may well not be the real one, and another order would have others.", "The couplings are from the energies of collinear orders, with the relaxed crystal held. 20 runs were made, in cells of up to 66 atoms. The k-meshes have 24 to 50 points.", "The Curie–Weiss temperature is much rougher than an ordering temperature, and can have the wrong sign where couplings compete.", "With a U the couplings and magnons may still be too strong. Classical spins order too low, which can hide that in the temperature.", "An element's sites are numbered as they come in the structure.", "The remaining notes are on the crystal's structure and ground state.", "In our tests on oxides, the gap in r²SCAN with a U missed measured ones by 0.5 eV on average, and was about as often too wide as too narrow.", "r²SCAN+U can choose the wrong magnetic order, or give one to a crystal that really has none."], "caution": "Some of these results are doubtful; see the notes after them.", "values": {"curie_temperature_K": null}, "structure": {"cell": {"a": 8.443, "c": 21.759}, "sites": [["Fe", "3a", 0, 0, 0], ["Fe", "3a", 0, 0, 0.2148], ["Fe", "3a", 0, 0, 0.4979], ["S", "9b", 0.0019, 0.7108, 0.6066], ["S", "9b", 0.0079, 0.2884, 0.1042], ["O", "9b", 0.0212, 0.2016, 0.1616], ["O", "9b", 0.0001, 0.8046, 0.5497], ["O", "9b", 0.0213, 0.201, 0.443], ["O", "9b", 0.0721, 0.2232, 0.0514], ["O", "9b", 0.0871, 0.5154, 0.428], ["O", "9b", 0.1554, 0.6988, 0.9323], ["O", "9b", 0.1581, 0.715, 0.3274], ["O", "9b", 0.1918, 0.7446, 0.6138]], "relaxed_in": "r²SCAN+U (U = 2.5 eV on Fe)", "starting_structure": "a calculated one from the Materials Project"}, "ground_state": {"method": "r²SCAN+U", "program": "dft", "energy_above_hull_meV_per_atom": 104, "magnetic_order": "ferrimagnetic"}, "notes_on_the_results": {"notes": ["The fit is too poor for any of the figures below to be given as a value. Such a misfit comes from couplings of more than two spins, from orbitals that are filled differently in different orders, or from longer couplings than could be fitted.", "They are fitted to E = −Σ J e·e over pairs of unit vectors, so a positive J favours parallel spins. There are 7 couplings, out to 8.4 Å, which take in those of longer bonds. Of the couplings, 2 are too small to tell from none, and taken as none. The fit has no separate term for 2 bonds within that reach, the shortest at 8.44 Å, so their couplings are either missing or taken in by others. The fit misses the energies by 4.4 meV per spin, where those energies span 56 meV per spin. The spins are Fe1 3.4, Fe2 3.3 and Fe3 4.5 μB, by the orders' net moments.", "The chief couplings in meV, each with the first atom's number of such neighbours and how their spins lie: Fe1–Fe2 −28.4 (1 at 4.67 Å, parallel), −5.7 (3 at 5.52 Å, parallel); Fe1–Fe3 −5.2 (3 at 6.05 Å, opposed), −7.1 (3 at 6.10 Å, opposed); Fe1–Fe1 +5.0 (6 at 8.44 Å, parallel).", "All of one atom's couplings add up to: Fe1 +21.0, Fe2 −45.5, Fe3 +36.7 meV. In such a sum each counts as positive where it favours this order. In the model, parallel spins lie 24 meV per spin above this order, with the structure held.", "Cooled in UppASD, the model ends in another collinear order, 30 meV per spin below this order. That gain is 93.7% of the cooled state's energy. In that state the Fe1–Fe2 pairs at 4.67 Å that are parallel in this order have a mean cosine of −1.00, and the Fe1–Fe2 pairs at 5.52 Å that are parallel in this order have a mean cosine of −1.00.", "In a classical Monte Carlo (UppASD) the cooled state orders at 207 K, against 291 K in mean field. That state isn't the collinear order that was calculated. The Curie–Weiss temperature is −163 K for these classical spins. In a ferrimagnet the Curie–Weiss temperature describes only the susceptibility far above the transition, and says little about the transition itself.", "With the same couplings, quantum spins that all had one S would have mean-field and Curie–Weiss temperatures (S + 1)/S times as large as these classical ones. But the model's moments differ in size, and if the real spins do too, no such factor holds."]}, "run_times": {"this_property": ["r²SCAN+U single point, 20 runs (spin-polarised): from 19 s (66 atoms, 25 k-points) to 2.0 min (66 atoms, 24 k-points) on 16 vCPUs (Intel Xeon), summing to 18 min.", "UppASD, classical Heisenberg Monte Carlo temperature scan with the model's ground state (3 spins and 13 couplings per cell, supercells of some thousands of spins): 26 s on 16 vCPUs (AMD EPYC).", "Together these used 4.9 vCPU-hours."]}}